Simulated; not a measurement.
{"property": "formation energy and charge levels of a defect in a 2D semiconductor or insulator", "host": "monolayer h-BN (honeycomb)", "formula": "BN", "defect": "O on a site of B", "symbol": "O_B", "series": ["Atoms on a site of B, in monolayer h-BN, with what is put in changing", "Monolayers with O on the site of a cation, with the host changing"], "method": "Plane-wave PAW DFT in our DFT code, on a free-standing monolayer that repeats only in its plane, with no symmetry and no vibrations. r²SCAN+rVV10 made 71 rough relaxations in a cell of 50 sites at one k-point, from different sites, remade bonds, random moves and net spins, and from the lowest neutral shapes among 120 relaxations in the learned potential PET-MAD and in another. r²SCAN+rVV10 relaxed the lowest few at each charge in the main cell of 162 sites at Γ, and HSE06, which has no dispersion here, relaxed the lowest few of those, and each charge's shape at the next. r²SCAN+rVV10 also tried HSE06's lowest. rev-vdW-DF2 relaxed only r²SCAN+rVV10's lowest, or failing that HSE06's. Each of these three functionals has its own lattice, which is held. Forces were brought under 0.025 eV/Å. The charges from −2 to +2 were tried. The screened hybrid is a single point on HSE06's structure. It is r²SCAN with a share of exact exchange that follows the sheet's calculated screening, from 18% at short range to 100% at long range. Spin–orbit coupling is only in the values that name it, which are single points with any moment along the normal. Each listed charge's lowest state in the main cell was tested by our DFT code's search for lower electronic states. A charged cell is corrected to a lone defect by our own form of the dielectric-slab correction (after Komsa and others, Phys. Rev. X 4, 031044), with r²SCAN+rVV10's static polarisabilities and the far atoms' potentials.", "lab_check_and_known_error": "This kind missed its lab check for levels, sites and ionisation energies, and passed it for the type of doping. The levels were measured by tunnelling in Mo and W dichalcogenides on substrates, while these sheets are free, and are themselves uncertain by 0.1 to 0.35 eV. With spin–orbit shifts added, HSE06's one-electron levels missed 21 measured depths by 0.30 eV on average (14% of the gap, against a mark of 10%), mostly by being shallower, and ordered 87% of clearly different pairs rightly. Its charge transition levels missed 12 by 0.29 eV (15%), the screened hybrid's by 0.27 (14%), and both ordered only 55% rightly. HSE06 had the measured type of doping in 24 of 26 cases, and the site, shape or spin in 10 of 14, some of them measured on thicker crystals, and two hosts' ionisation energies missed by 3% on average. Before doubtful measurements were set aside those were 25 of 29, 10 of 15 and, for three hosts, 6%. No formation energy was checked against a measurement. In r²SCAN+rVV10, and mostly in Mo and W dichalcogenides, a cell about twice as large moved formation energies and levels by 0.02 eV on average (under 1% of the mean energy or gap), though a shallow carrier's can move by 0.2. In that functional VASP repeated 49 formation energies to 0.02 eV on average (0.7% of their mean size), and 99 levels to under 0.01 eV (0.3% of the gap). In 59 cases from across this kind, a search with three times the starts found an HSE06 state that was over 0.1 eV lower (4% of a typical gap) at 10 of 195 charges, by up to 0.85 eV, though at none in a Mo or W dichalcogenide.", "definitions": "A defect counts as named while its guests stay near their sites and no other atom leaves its own by most of a bond. Other defects of the same atoms, such as swaps, weren't searched in full. Charge transition levels are thermodynamic, between the lowest shapes and spins found at each charge, and include the weakly screened energy of charging a sheet in vacuum. Of the band gaps, only the screened hybrid's and G₀W₀'s have that energy too, so a level just beyond another method's edge (a negative depth) can be inside a free sheet's gap. The screened hybrid's depths can be a few tenths of an eV too large, as its gap is mostly wider than G₀W₀'s and lacks spin–orbit coupling. A substrate or a dielectric would narrow the gap, and make donors and acceptors shallower. A carrier spreads over the cell if its mean weight on the outer half of the atoms is over 60% of that on all. A charge that is only such a carrier isn't counted, and a method that doesn't hold a charge has no value for its levels. A defect that is positive at mid-gap acts as a donor, and one that is negative as an acceptor, while a neutral one may still be a deep trap. There two charges are given where a level lies within 0.1 eV, and a neutral defect's spread carrier counts as given up. The screening length is 2π times the in-plane polarisability. One-electron levels are Kohn–Sham eigenvalues above that method's valence band, aligned by the far atoms with no charge correction. They're among the ten bands on either side of the last filled one, less those that spread over the cell. Without spin or spin–orbit coupling each holds two electrons. HSE06's solid reservoirs have r²SCAN+rVV10's cells, which are scaled to its own minimum unless they hold layers, chains or molecules. In a limit that is rich in one of the host's elements, the monolayer sets the other's, and no further compound is considered. A method in which the monolayer is unstable against its elements has no such limits. Heights count from the bent sheet, and nearest atoms are in Å from the defect's middle, with z along the normal. Moments are Hirshfeld's. A small v is a vacancy.", "notes": ["The bottom of this sheet's conduction band is a weakly bound state near the vacuum level, so depths from it are less sure.", "In HSE06 and r²SCAN+rVV10 neutral O_B is metastable, since the same atoms are lower as another defect, which is described at the end. No barrier between them was calculated, and no other neutral value is of that form.", "O_B(-1) bends or strains the whole cell, so its energy depends on the cell's size.", "At the charge +2, r²SCAN+rVV10 didn't hold a further hole at the defect.", "In HSE06 the level to the charge -2 lies well inside the conduction band, and isn't listed."], "host_values": {"lattice_constants_Å": {"HSE06": [2.495], "r²SCAN+rVV10": [2.499], "rev-vdW-DF2": [2.509]}, "bonds_in_HSE06_Å": {"B–N": [1.44]}, "band_gap_eV": {"HSE06": 5.67, "screened hybrid": 7.72, "r²SCAN+rVV10": 5.21, "rev-vdW-DF2": 4.36, "r²SCAN+rVV10 with spin–orbit coupling": 5.21, "G₀W₀ from r²SCAN, on HSE06's structure": 7.34}, "valence_band_from_the_vacuum_eV": {"HSE06": -6.57, "screened hybrid": -7.85, "r²SCAN+rVV10": -6.04, "rev-vdW-DF2": -5.97, "r²SCAN+rVV10 with spin–orbit coupling": -6.04}, "static_screening_length_in_r²SCAN+rVV10_Å": 8.6, "formation_energy_eV_per_formula_unit": {"HSE06": -2.67, "r²SCAN+rVV10": -2.69, "rev-vdW-DF2": -2.55}}, "formation_energy_when_neutral_eV": {"caution": "Some of these results are doubtful; see the notes after them.", "from O₂ gas and α-B": {"HSE06": 8.03, "r²SCAN+rVV10": 7.75, "rev-vdW-DF2": 7.44}, "on the two limits": "They are lower bounds, since a guest's own compounds with the host's elements may form first, which can raise them by several eV.", "B-rich, with O from O₂ gas": {"HSE06": 8.03, "r²SCAN+rVV10": 7.75, "rev-vdW-DF2": 7.44}, "N-rich, with O from O₂ gas": {"HSE06": 5.36, "r²SCAN+rVV10": 5.06, "rev-vdW-DF2": 4.89}, "notes_on_the_results": {"caution": ["At the charge 0 the same atoms were 3.5 eV lower as another defect, in HSE06, which isn't counted. The defect bends or strains the whole cell, so its energies depend on the cell's size, and a substrate would change them."]}}, "charge_with_the_Fermi_level_at_mid_gap": {"HSE06": "0", "screened hybrid": "0", "r²SCAN+rVV10": "0", "rev-vdW-DF2": "0"}, "charges_stable_within_the_gap": {"HSE06": [1, 0, -1], "screened hybrid": [1, 0, -1]}, "charge_transition_levels": [{"transition": "(+1/0)", "caution": "Some of these results are doubtful; see the notes after them.", "from_the_vacuum_eV": {"HSE06": -6.25, "screened hybrid": -6.45, "r²SCAN+rVV10": -6.28, "rev-vdW-DF2": -6.26, "r²SCAN+rVV10 with spin–orbit coupling": -6.28}, "above_the_valence_band_eV": {"HSE06": 0.32, "screened hybrid": 1.39, "r²SCAN+rVV10": -0.24, "rev-vdW-DF2": -0.29, "r²SCAN+rVV10 with spin–orbit coupling": -0.24}, "below_the_conduction_band_eV": {"HSE06": 5.35, "screened hybrid": 6.33, "r²SCAN+rVV10": 5.45, "rev-vdW-DF2": 4.65, "r²SCAN+rVV10 with spin–orbit coupling": 5.45}, "notes_on_the_results": {"caution": ["At the charge 0 the same atoms were 3.5 eV lower as another defect, in HSE06, which isn't counted."]}}, {"transition": "(0/-1)", "caution": "Some of these results are doubtful; see the notes after them.", "from_the_vacuum_eV": {"HSE06": -3.03, "screened hybrid": -2.98, "r²SCAN+rVV10": -2.97, "rev-vdW-DF2": -3.3, "r²SCAN+rVV10 with spin–orbit coupling": -2.97}, "above_the_valence_band_eV": {"HSE06": 3.54, "screened hybrid": 4.86, "r²SCAN+rVV10": 3.07, "rev-vdW-DF2": 2.68, "r²SCAN+rVV10 with spin–orbit coupling": 3.07}, "below_the_conduction_band_eV": {"HSE06": 2.13, "screened hybrid": 2.86, "r²SCAN+rVV10": 2.14, "rev-vdW-DF2": 1.69, "r²SCAN+rVV10 with spin–orbit coupling": 2.14}, "notes_on_the_results": {"caution": ["At the charge 0 the same atoms were 3.5 eV lower as another defect, in HSE06, which isn't counted."]}}], "agreement_of_the_methods": "HSE06, r²SCAN+rVV10 and rev-vdW-DF2 agree on the sign of the formation energy from the elements, and span 0.59 eV, or 7% of the largest. HSE06, screened hybrid, r²SCAN+rVV10 and rev-vdW-DF2 agree on its charge at mid-gap. From the vacuum, the 4 functionals' (+1/0) levels span 0.20 eV, or 4% of HSE06's gap. From the vacuum, the 4 functionals' (0/-1) levels span 0.33 eV, or 6% of HSE06's gap.", "states": [{"charge": 1, "method": "HSE06", "net_spin_μB": 0, "structure": "One O lies 0.37 Å along the normal from a site of B, with 3 N at 1.49 Å.", "Bader_charges_e": ["O -0.26"], "one_electron_levels_in_the_gap_eV": {"HSE06": ["3.01: empty, 64% on N, 23% on O, 13% on B", "4.91 (×2): empty, 41% on N, 37% on B, 22% on O", "5.52: empty, 77% on B, 23% on N", "5.63: empty, 49% on N, 46% on B, 5% on O"], "r²SCAN+rVV10 with spin–orbit coupling": ["1.52 (×2): empty", "3.47 (×4): empty", "4.77 (×2): empty", "5.11 (×6): empty", "5.19 (×6): empty"]}, "charge_correction_eV": 0.88, "nearest_atoms": ["O 0.00 0.00 0.41", "N 0.00 1.43 -0.01", "N 1.24 -0.72 -0.01", "N -1.24 -0.72 -0.01", "B -1.28 2.15 0.05", "B 2.50 0.03 0.05", "B -2.50 0.03 0.05", "B 1.22 -2.18 0.07", "B 1.28 2.15 0.05", "B -1.22 -2.18 0.07", "N 2.50 1.44 0.12", "N -2.50 1.44 0.11", "N 0.00 -2.89 0.15"], "next_states_found": [{"higher_by_eV": {"HSE06": 0.46}, "net_spin_μB": 2, "structure": "One O lies 0.41 Å along the normal and 0.17 Å sideways from a site of B, with 2 N at 1.36 Å. From it, that site's other neighbours are 1 N at 2.28 Å. The sheet bends by 0.6 Å across the cell."}]}, {"charge": 0, "method": "HSE06", "net_spin_μB": 1, "structure": "One O lies 0.66 Å along the normal and 0.17 Å sideways from a site of B, with 2 N at 1.43 Å. From it, that site's other neighbours are 1 N at 2.31 Å. The sheet bends by 0.5 Å across the cell.", "largest_moments_μB": ["N 0.70", "O 0.09"], "Bader_charges_e": ["O -0.38"], "one_electron_levels_in_the_gap_eV": {"HSE06": ["0.42: up, filled, 60% on N, 27% on O, 13% on B", "0.43: down, filled, 64% on N, 24% on O, 12% on B", "3.38: down, empty, 76% on N, 16% on B, 8% on O"], "r²SCAN+rVV10 with spin–orbit coupling": ["0.48: filled", "0.52: filled", "2.46: empty", "5.07: empty", "5.12: empty"]}, "nearest_atoms": ["O 0.00 -0.08 0.63", "N 1.20 -0.70 0.17", "N -1.20 -0.70 0.17", "N 0.00 1.75 -0.79", "B 2.41 0.10 0.01", "B -2.41 0.10 0.01", "B 1.23 -2.13 0.22", "B -1.23 -2.13 0.22", "B -1.24 2.29 -0.39", "B 1.24 2.29 -0.39", "N 0.00 -2.85 0.33", "N 2.44 1.53 -0.12", "N -2.44 1.53 -0.12"]}, {"charge": -1, "method": "HSE06", "net_spin_μB": 0, "structure": "One O lies 0.88 Å along the normal and 0.25 Å sideways from a site of B, with 2 N at 1.43 Å. From it, that site's other neighbours are 1 N at 2.56 Å. The sheet bends by 0.7 Å across the cell.", "Bader_charges_e": ["O -0.37"], "one_electron_levels_in_the_gap_eV": {"HSE06": ["0.06: filled, 84% on N, 16% on B", "0.49: filled, 84% on N, 15% on B", "1.07: filled, 59% on N, 28% on O, 13% on B", "1.43: filled, 76% on N, 22% on B", "2.53: filled, 79% on N, 17% on B"], "r²SCAN+rVV10 with spin–orbit coupling": ["0.10 (×2): filled", "0.51 (×2): filled", "1.17 (×2): filled", "1.47 (×2): filled", "2.65 (×2): filled"]}, "charge_correction_eV": 0.94, "nearest_atoms": ["O 0.00 -0.13 0.90", "N 1.20 -0.65 0.34", "N -1.20 -0.65 0.34", "N 0.00 1.68 -0.91", "B 1.23 -2.07 0.34", "B -1.23 -2.07 0.34", "B 2.38 0.16 0.03", "B -2.38 0.16 0.03", "B -1.16 2.31 -0.51", "B 1.16 2.31 -0.51", "N 0.00 -2.81 0.45", "N 2.42 1.57 -0.20", "N -2.42 1.57 -0.20"], "next_states_found": [{"higher_by_eV": {"HSE06": 0.8}, "net_spin_μB": 2, "structure": "One O lies 1.51 Å along the normal and 0.66 Å sideways from a site of B, with 1 N at 1.29 Å. From it, that site's other neighbours are 2 N at 2.71 Å. The sheet bends by 0.7 Å across the cell."}]}], "the_same_neutral_atoms_as_another_defect": {"lower_by_eV": {"HSE06": 3.45, "r²SCAN+rVV10": 3.37}, "method": "HSE06", "net_spin_μB": 1, "structure": "One N lies 0.63 Å along the normal and 0.13 Å sideways from a site of B, with 2 N at 1.39 Å. One O lies 0.60 Å along the normal and 0.20 Å sideways from a site of N, with 2 B at 1.38 Å. Those two sites are 1.44 Å apart. The sheet bends by 0.6 Å across the cell."}, "run_times": ["r²SCAN+rVV10 single point in our DFT code (50 atoms): 9 s on 4 vCPUs (AMD EPYC).", "r²SCAN+rVV10 rough relaxations of the search, up to eight in turn, in our DFT code, 17 runs (50 atoms): 33 to 6,321 s each on 4 vCPUs (AMD EPYC, Intel Xeon).", "relaxations with a learned potential, and not DFT (50 atoms): 12 s on one shared H100.", "relaxations with the learned potential PET-MAD, and not DFT (50 atoms): 160 s on 16 vCPUs (AMD EPYC).", "r²SCAN+rVV10 single point in our DFT code, 6 runs (162 atoms): 28 to 105 s each on 16 vCPUs (AMD EPYC, Intel Xeon).", "r²SCAN+rVV10 relaxation in our DFT code, 6 runs (162 atoms): 91 to 214 s each on 16 vCPUs (AMD EPYC).", "HSE06 single point in our DFT code (162 atoms): 16 s on one H200.", "HSE06 relaxation in our DFT code, 4 runs (162 atoms): 165 to 545 s each on 16 vCPUs (AMD EPYC).", "HSE06 relaxation in our DFT code, 3 runs (162 atoms): 34 to 101 s each on one H100.", "r²SCAN+rVV10 search for a lower electronic state in our DFT code, 5 runs (162 atoms): 73 to 159 s each on 16 vCPUs (AMD EPYC, Intel Xeon).", "HSE06 search for a lower electronic state in our DFT code (162 atoms): 540 s on 16 vCPUs (AMD EPYC).", "HSE06 relaxation in our DFT code, 4 runs (162 atoms): 16 to 37 s each on one H200.", "HSE06 search for a lower electronic state in our DFT code, 3 runs (162 atoms): 25 to 38 s each on one H200.", "screened hybrid single point in our DFT code (162 atoms): 33 s on one H200.", "screened hybrid single point with a search for a lower electronic state in our DFT code, 3 runs (162 atoms): 33 to 86 s each on one H200.", "rev-vdW-DF2 single point in our DFT code (162 atoms): 27 s on 16 vCPUs (AMD EPYC).", "rev-vdW-DF2 relaxation with a search for a lower electronic state in our DFT code, 4 runs (162 atoms): 96 to 430 s each on 16 vCPUs (AMD EPYC, Intel Xeon).", "r²SCAN+rVV10 spin–orbit single point in our DFT code (162 atoms): 14 s on one H200.", "r²SCAN+rVV10 spin–orbit single point with a search for a lower electronic state in our DFT code, 3 runs (162 atoms): 11 to 25 s each on one H200.", "HSE06 search for a lower electronic state in our DFT code (162 atoms): 31 s on one H100.", "screened hybrid single point with a search for a lower electronic state in our DFT code (162 atoms): 110 s on one H100.", "r²SCAN+rVV10 spin–orbit single point with a search for a lower electronic state in our DFT code (162 atoms): 24 s on one H100."]}